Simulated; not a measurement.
{"formula": "C17H8F3N5", "space_group": "P-1", "property": "relaxed structure and formation energy", "method": {"name": "r²SCAN+rVV10", "program": "dft", "known_error": "On molecular and organic crystals with hydrogen in our tests, none with a Hubbard U, it put 14 formation energies 0.1 eV per atom below their measured enthalpies, and made volumes 5% too small, on average. Its competing phases and elements may have used any of our builds. Put on one zero, their energies agreed within 0.13 meV per atom in nine of ten, but about one magnetic run in fifty ended in another state."}, "notes": ["The hull is built from a list of measured and predicted phases of these elements, in the same method. Most of those were relaxed by a learned potential and then loosely by DFT, which in a few left the potential's cell as it was.", "The formation energy leaves out zero-point energy, which matters with so much hydrogen.", "The cohesive energy is relative to free atoms, and not to free molecules.", "An organic compound can lie far above the hull and still keep, since its bonds change only over high barriers.", "The groups are judged by their atoms' distances, and leave out bonds to metals.", "A label such as C1 counts that element's sites, in the structure's order.", "The formation energy is relative to graphite, H₂ molecules, N₂ molecules and F₂ molecules.", "Our list of phases has no other structure of this formula, so none was compared."], "caution": "Some of these results are doubtful; see the notes after them.", "structure": {"cell": {"a": 6.65, "b": 8.435, "c": 13.076, "alpha": 95.49, "beta": 101.31, "gamma": 98.55}, "sites": [["C", "2i", -0.006, 0.0268, 0.2075], ["C", "2i", 0.0774, 0.1277, 0.7501], ["C", "2i", 0.1393, 0.2448, 0.609], ["C", "2i", 0.1421, 0.2396, 0.5004], ["C", "2i", 0.15, 0.5776, 0.919], ["C", "2i", 0.2033, 0.3772, 0.4609], ["C", "2i", 0.2105, 0.3978, 0.6758], ["C", "2i", 0.2209, 0.7082, 0.9975], ["C", "2i", 0.2624, 0.5311, 0.5258], ["C", "2i", 0.2651, 0.538, 0.6341], ["C", "2i", 0.2858, 0.531, 0.8584], ["C", "2i", 0.3085, 0.6667, 0.3718], ["C", "2i", 0.3145, 0.6726, 0.4803], ["C", "2i", 0.372, 0.8239, 0.5436], ["C", "2i", 0.4242, 0.7903, 0.0137], ["C", "2i", 0.4426, 0.2573, 0.0488], ["C", "2i", 0.4892, 0.6118, 0.8729], ["H", "2i", -0.0081, 0.5121, 0.9035], ["H", "2i", 0.0923, 0.1234, 0.4519], ["H", "2i", 0.1173, 0.7456, 0.0459], ["H", "2i", 0.2065, 0.3727, 0.378], ["H", "2i", 0.2837, 0.1942, 0.0351], ["H", "2i", 0.311, 0.653, 0.6838], ["H", "2i", 0.4081, 0.4307, 0.1745], ["H", "2i", 0.4791, 0.8915, 0.0756], ["N", "2i", 0.0703, 0.1124, 0.6468], ["N", "2i", 0.1461, 0.2574, 0.8188], ["N", "2i", 0.2135, 0.3913, 0.7809], ["N", "2i", 0.2984, 0.6568, 0.2816], ["N", "2i", 0.4182, 0.9445, 0.5997], ["F", "2i", 0.0156, 0.9963, 0.8961], ["F", "2i", 0.1262, 0.863, 0.7741], ["F", "2i", 0.1903, 0.0925, 0.255]], "relaxed_in": "r²SCAN+rVV10", "before_relaxation": {"source": "a measured one from the Crystallography Open Database", "space_group": "P-1", "cell": {"a": 6.776, "b": 8.559, "c": 13.212, "alpha": 95.47, "beta": 100.08, "gamma": 99.92}, "sites": [["C", "2i", 0.0074, 0.0228, 0.2087], ["C", "2i", 0.0709, 0.1292, 0.7498], ["C", "2i", 0.1377, 0.2457, 0.6102], ["C", "2i", 0.1421, 0.2422, 0.5023], ["C", "2i", 0.1502, 0.5796, 0.9151], ["C", "2i", 0.2033, 0.378, 0.4636], ["C", "2i", 0.2091, 0.3983, 0.6761], ["C", "2i", 0.2224, 0.7073, 0.9929], ["C", "2i", 0.2633, 0.5314, 0.5278], ["C", "2i", 0.266, 0.5365, 0.6354], ["C", "2i", 0.2846, 0.5289, 0.858], ["C", "2i", 0.3079, 0.6657, 0.3741], ["C", "2i", 0.3147, 0.6708, 0.483], ["C", "2i", 0.3712, 0.8232, 0.5452], ["C", "2i", 0.4252, 0.7825, 0.0113], ["C", "2i", 0.4424, 0.269, 0.0475], ["C", "2i", 0.4881, 0.6024, 0.8748], ["H", "2i", 0.0136, 0.529, 0.9016], ["H", "2i", 0.1026, 0.1457, 0.4587], ["H", "2i", 0.1345, 0.7425, 0.0327], ["H", "2i", 0.2071, 0.3731, 0.3934], ["H", "2i", 0.3064, 0.2173, 0.0349], ["H", "2i", 0.3065, 0.6336, 0.6784], ["H", "2i", 0.4241, 0.4335, 0.1649], ["H", "2i", 0.4731, 0.8684, 0.0636], ["N", "2i", 0.0662, 0.1141, 0.6467], ["N", "2i", 0.139, 0.2562, 0.8179], ["N", "2i", 0.2111, 0.3909, 0.7804], ["N", "2i", 0.2979, 0.6559, 0.2857], ["N", "2i", 0.4143, 0.9427, 0.5987], ["F", "2i", 0.0074, 0.996, 0.8928], ["F", "2i", 0.0981, 0.8648, 0.7693], ["F", "2i", 0.1976, 0.0838, 0.2524]]}}, "values": {"formation_energy_eV_per_atom": -0.062, "energy_above_hull_meV_per_atom": 384, "cohesive_energy_eV_per_atom": 5.41, "band_gap_eV": 1.07, "gap_is_direct": true, "least_direct_gap_eV": 1.07, "density_g_per_cm3": 1.6, "volume_Å3_per_atom": 10.69, "magnetic_order": "none", "covalent_groups_of_non_metals_per_formula_unit": {"C17H8F3N5": 1}, "dimensions_of_bonding": 0, "is_polar": false, "nearest_neighbours_Å": {"C–H": 1.08, "C–N": 1.16, "N–N": 1.33, "C–F": 1.34, "C–C": 1.36}, "neighbours": {"C1": "3 F (2 at 1.34 and 1 at 1.35 Å) and 1 C at 1.51 Å", "C2": "2 N at 1.31 and 1.34 Å (128° apart) and 1 C at 1.51 Å", "C3, C7 and C11": "1 N at 1.32 to 1.43 Å and 2 C at 1.38 to 1.45 Å", "C4, C5, C6, C8, C10, C15, C16 and C17": "1 H at 1.08 Å and 2 C at 1.36 to 1.44 Å (C–C–C 118 to 122°)", "C9 and C13": "3 C at 1.41 to 1.44 Å", "C12 and C14": "1 N at 1.16 Å and 1 C at 1.41 Å (N–C–C 177 to 178°)", "H1, H2, H3, H4, H5, H6, H7 and H8": "1 C at 1.08 Å", "N1": "2 C at 1.32 and 1.34 Å (116° apart)", "N2": "1 C at 1.31 Å and 1 N at 1.33 Å (C–N–N 116°)", "N3": "1 N at 1.33 Å and 2 C at 1.38 and 1.43 Å", "N4 and N5": "1 C at 1.16 Å", "F1, F2 and F3": "1 C at 1.34 to 1.35 Å"}, "lowest_mixture_of_other_formulas": [{"formula": "C", "share_of_atoms": 0.515}, {"formula": "NH4HF2", "space_group": "Pmna", "share_of_atoms": 0.323, "formation_energy_eV_per_atom": -1.183, "structure_is_from": "the Materials Project"}, {"formula": "N2", "space_group": "P4_2/mnm", "share_of_atoms": 0.101, "formation_energy_eV_per_atom": -0.047, "structure_is_from": "the Materials Project"}, {"formula": "NH4F", "space_group": "P-43m", "share_of_atoms": 0.061, "formation_energy_eV_per_atom": -0.962, "structure_is_from": "our own calculations"}], "energy_above_that_mixture_meV_per_atom": 384}, "measured": ["Measured at 100 K: a = 6.776 Å, b = 8.559 Å, c = 13.212 Å, α = 95.47°, β = 100.08° and γ = 99.92° (Zissimou et al., The Journal of organic chemistry, 2018; COD 4035330). The relaxed volume is 4.3% smaller. In the measured cell, the relaxed fractional coordinates put every atom within 0.24 Å of its measured place."], "notes_on_the_results": {"notes": ["DFT reaches this structure both by itself and after a learned potential has taken the relaxation's first steps. No distortion of lower symmetry was looked for, except any that an order of spins or orbitals brings, so the crystal may be unstable against one.", "The strongest bonds, judged by their lengths, form separate C₁₇H₈N₅F₃ groups, and the shortest contact between those is H–N at 2.26 Å. Between atoms other than H it is F–F at 2.76 Å.", "The NH₄F in the mixture lies 11 meV per atom below a measured form, which is in space group P6_3mc (COD 2107259).", "No moments survive from a start with parallel spins.", "The band gap is direct, at the zone-boundary point k = (0.5, −0.5, 0). Here k is in the reciprocal axes of the conventional cell.", "In our tests on crystals of molecules, so narrow a gap in r²SCAN+rVV10 was typically 25 to 40% narrower than HSE06's, which may itself be too narrow."]}, "run_times": {"relaxation_and_ground_state": ["The learned potential PET-MAD, first guess at the structure, which DFT may not use (66 atoms): 31 s on 4 vCPUs (Intel Xeon).", "r²SCAN+rVV10 single point, 2 runs (66 atoms, 18 k-points, spin-polarised): 18 to 30 s each on 16 vCPUs.", "r²SCAN+rVV10 relaxation, 4 runs (66 atoms): from 11 s (18 k-points, 2 steps) to 45 s (18 k-points, 15 steps) on 16 vCPUs (AMD EPYC), summing to 1.9 min.", "r²SCAN+rVV10 single point with band energies, 3 runs (66 atoms, 18 k-points): from 24 s (bands at 52 k-points) to 26 s (bands at 75 k-points) on 16 vCPUs (AMD EPYC), summing to 74 s.", "Together these used 66 vCPU-minutes."]}}